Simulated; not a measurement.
{"guest": "Rh", "face": "CoSi(100)", "about": "Rh in place of Co, from the face inwards. That bears on whether it gathers at the face of a growing film of CoSi, or is buried in it. The face was cut from the crystal with a = 4.42 Å, with Co and Si outermost. In r²SCAN+rVV10 a thinner clean slab has a lower magnetic state, which isn't used.", "method": "Plane-wave PAW DFT in VASP 6.6.1, with its usual datasets at 450 eV. rev-vdW-DF2 made the structures, from the proposals of the learned potential PET-MAD. RPBE, BEEF-vdW and r²SCAN+rVV10 are single points on those, with all lengths scaled to each one's own lattice. The face is an ideal one, in a small cell with no other defect, and energies are electronic unless they say otherwise. The slab is Co40Si40, 9.7 Å thick with its lowest 24 atoms held, in a cell of 0.78 nm² by 23.3 Å. Its k-mesh is 3×3 for structures and 4×4 shifted for energies, which are extrapolated from a Gaussian smearing of 0.2 eV, and have a dipole correction. The slab's runs have no spin, and each state was tested for a magnet from one start in rev-vdW-DF2. Against rev-vdW-DF2's, lengths are +0.9% in RPBE, +0.3% in BEEF-vdW, -0.9% in r²SCAN+rVV10. The guest is counted from solid Rh, and the atom that it replaces from ferromagnetic solid Co, which needn't be in equilibrium with this compound.", "search": "One Co atom was replaced in each of 4 of its planes. At each site, PET-MAD relaxed 32 starts up to 1.5 Å off the site, and DFT the lowest one or two that stayed within 2.4 Å of it and left the other atoms on theirs. Any structure in which whole planes of the film had slid was set aside, even if lower, since these values are for the unfaulted film. The guest may be lower between the atoms, on top of the face, or where a neighbour has filled the site, none of which is sought here, and nor is any barrier.", "known_errors": ["Our check against measurements, mostly quoted ones, had only lone atoms in pure metals, with no halogen and only two on a lattice site. It added the interstitials' zero-point energies. For the deepest H's energy against the enthalpy of solution in the bulk, in 14 cases (H), rev-vdW-DF2 was off by a mean 0.11 eV (24% of their mean size), and by 21% in the changes between them, which met our mark. The first figure is 42% in RPBE, 52% in BEEF-vdW and 23% in r²SCAN+rVV10. For the face's state against the deepest, beside the enthalpy of segregation, in 15 cases (C, S, Si and H), rev-vdW-DF2 was off by a mean 0.29 eV (23% of their mean size), and by 56% in the changes between them, which missed our mark. The first figure is 25% in RPBE, 25% in BEEF-vdW and 30% in r²SCAN+rVV10. Those on a lattice site were off by 0.70 eV (50%) and 0.75 eV (79%), against measurements that we had marked beforehand as weak.", "In random samples, the differences between a case's states and tops moved by a mean 0.01 eV (1% of their mean size) and at most 0.10 eV, in 174 cases, with two more k-points each way in rev-vdW-DF2. Lone atoms' formation energies then moved by a mean 0.01 eV (1% of their mean size) and at most 0.14 eV, in 171 cases. The Bader charges' grid wasn't tested.", "Our DFT code, a second code with its own datasets, differed on the energies between states and tops by a mean 0.02 eV (1% of their mean size) and at most 0.14 eV, in 122 cases, and in r²SCAN+rVV10 by a mean 0.02 eV (1% of their mean size) and at most 0.15 eV, in 122 cases. It didn't repeat the formation energies.", "On lattice sites, a larger slab moved those differences in rev-vdW-DF2 by a mean 0.11 eV (13% of their mean size) and at most 0.53 eV, in 18 cases, and the formation energies by a mean 0.09 eV (5% of their mean size) and at most 0.59 eV, in 20 cases.", "Between the atoms, a larger slab moved those differences in rev-vdW-DF2 by a mean 0.08 eV (4% of their mean size) and at most 0.37 eV, in 9 cases, and the formation energies by a mean 0.05 eV (4% of their mean size) and at most 0.20 eV, in 9 cases.", "With three times the starts, on the same potential, 1 of 119 states and 1 of 15 tops were new or over 0.05 eV lower."], "sites": [{"site_under_the_outermost_atoms_Å": 0.1, "the_guest_lies": "in the site", "formation_energy_eV": {"rev-vdW-DF2": -0.73, "RPBE": -0.83, "BEEF-vdW": -0.81, "r²SCAN+rVV10": -1.02, "range": "0.29 eV, 34% of their mean size", "signs": "agree"}, "energy_over_that_at_4.3_Å_eV": {"rev-vdW-DF2": -0.69, "RPBE": -0.71, "BEEF-vdW": -0.77, "r²SCAN+rVV10": -0.82, "range": "0.13 eV, 17% of their mean size", "signs": "agree"}, "in_rev-vdW-DF2": {"move_off_the_site_Å": 0.18, "height_over_the_clean_face's_outermost_atoms_Å": 0.12, "nearest_neighbours_Å": {"Si": [2.38, 2.4, 2.42, 2.42, 2.45], "Co": [2.74, 2.81, 2.82]}, "bader_charge_e": -0.9, "largest_move_of_a_film_atom_Å": 0.1, "it_and_its_neighbours_Å": "Rh 0.00 0.00 0.12; Si -2.24 -0.06 -0.68; Si 2.25 -0.05 -0.71; Si 0.77 2.29 0.00; Si 0.78 -2.29 0.03; Si -0.01 -0.90 -2.16; Co 0.86 1.28 -2.15; Co -1.42 2.21 -0.87; Co -1.40 -2.24 -0.87"}}, {"site_under_the_outermost_atoms_Å": 0.9, "the_guest_lies": "in the site", "formation_energy_eV": {"rev-vdW-DF2": -0.46, "RPBE": -0.52, "BEEF-vdW": -0.47, "r²SCAN+rVV10": -0.67, "range": "0.21 eV, 40% of their mean size", "signs": "agree"}, "energy_over_that_at_4.3_Å_eV": {"rev-vdW-DF2": -0.42, "RPBE": -0.4, "BEEF-vdW": -0.42, "r²SCAN+rVV10": -0.47, "range": "0.07 eV, 16% of their mean size", "signs": "agree"}, "in_rev-vdW-DF2": {"move_off_the_site_Å": 0.1, "height_over_the_clean_face's_outermost_atoms_Å": -0.77, "nearest_neighbours_Å": {"Si": [2.4, 2.41, 2.41, 2.42, 2.46, 2.47], "Co": [2.72, 2.74, 2.75, 2.76, 2.83]}, "bader_charge_e": -0.95, "largest_move_of_a_film_atom_Å": 0.12, "it_and_its_neighbours_Å": "Rh 0.00 0.00 -0.77; Si 2.26 0.02 0.04; Si 0.00 -0.90 -3.00; Si -0.84 2.25 -0.56; Si 1.42 1.35 -2.18; Si -2.31 0.02 0.06; Si -0.83 -2.32 -0.62; Co -2.15 -0.93 -2.15; Co 1.41 -2.23 -0.04; Co 1.41 2.25 -0.05; Co -0.87 1.27 -3.06; Co 2.28 -0.92 -2.15"}}, {"site_under_the_outermost_atoms_Å": 3.0, "the_guest_lies": "in the site", "formation_energy_eV": {"rev-vdW-DF2": -0.11, "RPBE": -0.18, "BEEF-vdW": -0.11, "r²SCAN+rVV10": -0.28, "range": "0.17 eV, 100% of their mean size", "signs": "agree"}, "energy_over_that_at_4.3_Å_eV": {"rev-vdW-DF2": -0.07, "RPBE": -0.06, "BEEF-vdW": -0.07, "r²SCAN+rVV10": -0.08, "range": "0.02 eV, of values near zero", "signs": "agree"}, "in_rev-vdW-DF2": {"move_off_the_site_Å": 0.02, "height_over_the_clean_face's_outermost_atoms_Å": -3.02, "nearest_neighbours_Å": {"Si": [2.38, 2.39, 2.4, 2.41, 2.48, 2.49, 2.65], "Co": [2.71, 2.72, 2.74, 2.74, 2.76, 2.76]}, "bader_charge_e": -1.07, "largest_move_of_a_film_atom_Å": 0.12, "it_and_its_neighbours_Å": "Rh 0.00 0.00 -3.02; Si -1.36 -1.37 -4.41; Si -2.21 0.09 -2.13; Si 0.09 0.89 -5.25; Si 0.91 -2.23 -2.92; Si 0.92 2.30 -2.96; Si 2.33 0.06 -2.12; Si 0.06 0.91 -0.53; Co -1.28 -2.21 -2.13; Co 0.91 -1.28 -0.80; Co -1.27 2.25 -2.12; Co -2.22 0.93 -4.35; Co 0.95 -1.30 -5.26; Co 2.24 0.93 -4.34"}}, {"site_under_the_outermost_atoms_Å": 4.3, "the_guest_lies": "in the site", "formation_energy_eV": {"rev-vdW-DF2": -0.04, "RPBE": -0.12, "BEEF-vdW": -0.05, "r²SCAN+rVV10": -0.2, "range": "0.16 eV, 156% of their mean size", "signs": "agree"}, "in_rev-vdW-DF2": {"move_off_the_site_Å": 0.03, "height_over_the_clean_face's_outermost_atoms_Å": -4.32, "nearest_neighbours_Å": {"Si": [2.39, 2.39, 2.39, 2.41, 2.49, 2.49, 2.5], "Co": [2.74, 2.74, 2.74, 2.75, 2.75, 2.75]}, "bader_charge_e": -1.11, "largest_move_of_a_film_atom_Å": 0.1, "it_and_its_neighbours_Å": "Rh 0.00 0.00 -4.32; Si -2.21 -0.08 -5.21; Si -1.36 1.37 -2.91; Si 0.90 2.22 -4.40; Si 0.09 -0.89 -2.08; Si 0.91 -2.31 -4.37; Si 2.32 -0.06 -5.21; Si 0.05 -0.90 -6.64; Co 0.94 1.32 -2.11; Co -1.29 2.23 -5.25; Co -1.28 -2.24 -5.25; Co 2.23 -0.94 -3.02; Co -2.23 -0.93 -3.01; Co 0.95 1.29 -6.55"}}], "doubts": ["Some of these results are doubtful; see the notes after them."], "notes_on_the_results": {"doubts": ["The clean slab may be a magnet, as its test with spin gave no usable energy."]}, "run_times": ["rev-vdW-DF2 single points on a crystal at several volumes in VASP, 3 runs (1 to 8 atoms): 361 to 525 s each on 16 vCPUs (AMD EPYC).", "RPBE single points on a crystal at several volumes in VASP, 3 runs (1 to 8 atoms): 28 to 93 s each on 16 vCPUs (AMD EPYC, Intel Xeon).", "BEEF-vdW single points on a crystal at several volumes in VASP, 3 runs (1 to 8 atoms): 242 to 598 s each on 16 vCPUs (AMD EPYC, Intel Xeon).", "r²SCAN+rVV10 single points on a crystal at several volumes in VASP, 3 runs (1 to 8 atoms): 82 to 354 s each on 16 vCPUs (AMD EPYC).", "a search with the learned potential PET-MAD, 5 runs (80 atoms): 46 to 114 s each on 16 vCPUs (AMD EPYC, Intel Xeon).", "rev-vdW-DF2 relaxation of a slab in VASP, with the learned potential PET-MAD choosing the steps, 6 runs (80 atoms): 978 to 1,407 s each on 16 vCPUs (AMD EPYC, Intel Xeon).", "rev-vdW-DF2 single point on a slab in VASP, with Bader's charges by critic2, 5 runs (80 atoms): 715 to 1,075 s each on 16 vCPUs (AMD EPYC, Intel Xeon).", "RPBE, BEEF-vdW and r²SCAN+rVV10 single points on a slab in VASP, 5 runs (80 atoms): 2,099 to 4,989 s each on 16 vCPUs (AMD EPYC).", "rev-vdW-DF2 test for spin in VASP, 5 runs (80 atoms): 2,104 to 10,655 s each on 16 vCPUs (AMD EPYC, Intel Xeon)."]}